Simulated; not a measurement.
{"formula": "Mg3TiZn8", "space_group": "P3m1", "property": "orbital make-up of the electronic states", "method": {"name": "r²SCAN, with Löwdin's projections of the states", "program": "our DFT code", "known_error": "In our tests on 61 crystals, our DFT code and VASP agreed within 0.05 eV on a centre and 1 point on a share nine times in ten, but another choice of orbitals often changes a share by 10 to 60% of itself, and typically moves a centre by 0.1 eV, or by 0.3 for an early metal's d and 0.7 for a metal's p."}, "notes": ["Our DFT code projects the states on free atoms' orbitals, made orthogonal by Löwdin's method, and our own script averages over energy, so counts and shares are approximate.", "A shell's centre is the mean energy of the middle 80% of its filled states, over all its element's atoms, and its marks are the means around their 10% and 90% points. Its count includes its share of the bonds, so a formally empty shell has one too.", "In our tests against measurement (in arXiv:1505.05245 and arXiv:2007.11150), r²SCAN put the d states of Zn and Cd 1.6 to 3.2 eV too high.", "Energies are from the Fermi level, and states are counted down to −17 eV. A shell may have gaps between its marks, so its centre is a mean and needn't be a level. Weight in a distant band can pull a mark far out, and the centre too.", "Densities of states are of both spins, and are converged to about 5%, except beside narrow peaks and in dips. Those at the Fermi level are averaged over about 0.1 eV, so beside a steep edge they take in its tail.", "The remaining notes are on the crystal's structure and ground state.", "r²SCAN can give a metal moments that are too large, or that the real one lacks, and can choose the wrong order."], "caution": "Some of these results are doubtful; see the notes after them.", "structure": {"cell": {"a": 5.106, "c": 8.347}, "sites": [["Mg", "1a", 0, 0, 0], ["Mg", "1a", 0, 0, 0.3814], ["Mg", "1b", "1/3", "2/3", 0.5142], ["Ti", "1b", "1/3", "2/3", 0.8853], ["Zn", "1c", "2/3", "1/3", 0.4364], ["Zn", "1c", "2/3", "1/3", 0.9398], ["Zn", "3d", 0.4959, 0.5041, 0.1881], ["Zn", "3d", 0.836, 0.164, 0.6947]], "relaxed_in": "r²SCAN", "starting_structure": "a calculated one, made by putting other elements into a structure from the Materials Project or the Crystallography Open Database and relaxing it with the learned potential PET-OMat"}, "values": {"filled_shells": {"Ti 3d": {"electrons_per_atom": 3.3, "centre_eV": -1.19, "lower_mark_eV": -4.2, "upper_mark_eV": -0.2}, "Zn 3d": {"electrons_per_atom": 10.0, "centre_eV": -7.79, "lower_mark_eV": -8.4, "upper_mark_eV": -7.2}}, "states_at_the_fermi_level_per_eV_per_atom": 0.35, "mean_states_per_eV_per_atom_in_ranges_from_the_fermi_level": {"−1.5 to 0 eV": 0.37, "−0.3 to 0 eV": 0.39, "0 to 0.3 eV": 0.32, "0 to 1.5 eV": 0.36}, "shares_at_the_fermi_level_percent": {"Ti 3d": 41, "Zn 3d": 2, "the rest": 57}, "states_at_the_fermi_level_per_eV_per_atom_of_its_element": {"Ti 3d": 1.72, "Zn 3d": 0.008}}, "ground_state": {"method": "r²SCAN", "program": "our DFT code", "energy_above_hull_meV_per_atom": 32, "magnetic_order": "antiferromagnetic"}, "notes_on_the_results": {"notes": ["Within 1.5 eV of the Fermi level the density of states, per eV and atom and averaged over about 0.1 eV, is highest (0.50) at +0.50 eV. Within 1.5 eV of the Fermi level it is lowest (0.27) at +0.80 eV.", "The rest of the states lies in shells that aren't named, such as most elements' outer s, or in no orbital, as between the atoms. At the Fermi level it is so large that the named shells are a poor description. Most metals' empty p shells aren't projected on, so their neighbours' counts and shares take in part of that weight.", "The remaining notes are on the crystal's structure and ground state.", "In its magnetic order, a distortion strains the crystal by up to 0.4% and shifts atoms by up to 0.01 Å, which is averaged out in the structure that is given."]}, "run_times": {"this_property": ["Our DFT code, r²SCAN single point with density of states (24 atoms, 245 k-points, 1,764-point k-mesh for the density of states, spin-polarised): 15 min on 16 vCPUs (AMD EPYC)."]}}